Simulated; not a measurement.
{"formula": "Ba3Fe2TiO9", "space_group": "P-3m1", "property": "magnetic ground state among collinear orders", "method": {"name": "r²SCAN+U (U = 2.5 eV on Fe and 1.4 eV on Ti)", "program": "dft", "known_error": "On oxides and halides with a U in our tests, it told rightly whether a magnet has a net moment or is an antiferromagnet in 158 of 184, missed measured ordered moments by 0.3 μB on average, and gave an order to 10 of 11 that really have none. Its competing phases and elements may have used any of our builds. Put on one zero, their energies agreed within 0.13 meV per atom in nine of ten, but about one magnetic run in fifty ended in another state."}, "notes": ["The moments are spins alone, and a site's is that within a sphere whose radius is about 0.4 of its atom's shortest bond.", "A label such as O2 counts that element's sites, in the structure's order.", "The polarisation is averaged over about 0.1 eV.", "Moments that are too large can reverse the polarisation's sign, as they do in iron."], "caution": "Some of these results are doubtful; see the notes after them.", "structure": {"cell": {"a": 5.623, "c": 6.883}, "sites": [["Ba", "1a", 0, 0, 0], ["Ba", "2d", "1/3", "2/3", 0.3316], ["Fe", "2d", "1/3", "2/3", 0.8318], ["Ti", "1b", 0, 0, 0.5], ["O", "3e", 0.5, 0, 0], ["O", "6i", 0.1666, 0.8334, 0.6666]], "relaxed_in": "r²SCAN+U (U = 2.5 eV on Fe and 1.4 eV on Ti)", "starting_structure": "a calculated one from the Alexandria database"}, "values": {"magnetic_order": "ferromagnetic", "kind_of_order_is_decided_in_this_method": true, "net_moment_μB_per_formula_unit": 8.1, "magnetisation_T": 0.5, "site_moments_μB": {"Fe": 3.61, "Ti": 0.06, "O2": 0.05}, "spin_polarisation_at_fermi_level_percent": 5, "list_of_orders": [{"order": "parallel spins", "energy_meV_per_magnetic_atom": 0}, {"order": "spins opposed in none of the Fe–Fe pairs at 3.99 Å and all at 5.60 Å", "energy_meV_per_magnetic_atom": 19.5}, {"order": "spins opposed in 1/6 of the Fe–Fe pairs at 3.99 Å and 1/3 at 5.60 Å", "energy_meV_per_magnetic_atom": 52}, {"order": "spins opposed in 1/3 of the Fe–Fe pairs at 3.99 Å and 2/3 at 5.60 Å", "energy_meV_per_magnetic_atom": 64}, {"order": "spins opposed in all of the Fe–Fe pairs at 3.99 Å and none at 5.60 Å", "energy_meV_per_magnetic_atom": 276}]}, "ground_state": {"method": "r²SCAN+U", "program": "dft", "energy_above_hull_meV_per_atom": 51}, "notes_on_the_results": {"notes": ["By their coarse meshes of k-points, the list's energies can be several meV off.", "Another structure of this formula, one from the Materials Project in space group P6_3mc, lies 41 meV per atom below the crystal.", "The pairs that O bridges at over 140° are Fe–O–Fe at 3.99 Å (180°).", "This is the lowest state found from ten collinear starts. The list's distances and energies, per Fe, are from rougher runs with fewer k-points, on the structure relaxed from parallel spins. With the two compared states relaxed and with the full k-points, the best other state lies 20 meV per Fe higher. The list leaves out further states, from +100 up.", "The electrons with a U may settle in several states, and this is the lowest that a search found in this cell.", "The minority spin has a gap of 1.51 eV, with the Fermi level within 0.05 eV of its lower edge.", "The crystal comes out as a metal with its U, which suits insulators: a U favours moments, and an order of charges or orbitals that would open a gap can be missed."]}}